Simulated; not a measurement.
{"material": "amorphous SiO₂/largely crystalline HfO₂ with an oxide layer of Pa", "family": "dipole layers between amorphous silica and largely crystalline hafnia", "design": {"dopant": "Pa", "codopant": null, "share": 50}, "added_cations_1e14_per_cm2": {"Pa": 7.26}, "method": "Learned potentials made this structure. NEP89 quenched the two films, and PET-MAD relaxed them, and then, with every mass set to 25 u, melted the middle of the stack at 5000 K, held it at 3200 K for 4.5 ps, cooled it to 1400 K in 9 ps and then to 100 K, and relaxed it. r²SCAN at 500 eV (PAW, Γ point, dipole correction) then relaxed it for up to 12 steps, towards 0.12 eV/Å. Atoms tagged 0 stayed where the potentials put them, and those tagged 2 moved as one body. The undoped stacks' and crystalline oxides' values were calculated beforehand in the DFT code, with the same PAW files. A threshold shift is the vacuum step of a blank, which is the same stack with a layer of HfO₂, less this stack's.", "check_against_measurements": "This method missed its check: for six elements, differences between mean shifts were 0.32 V off, where 0.25 was allowed and predicting no change gives 0.44. That supports a large change's direction, and not its size. The other quantities are unchecked. No measured shift was compared for Pa.", "limits": "There is no silicon channel, gate metal or fixed charge, and the layer was put at the interface by hand. The potentials have no explicit long-range electrostatics. PET-MAD's energies favour large dipoles more than r²SCAN's do, so it probably exaggerates differences between layers. The slab's free faces can set its gap. The melt's height is fixed by an assumed volume for each oxide, which the added thickness mostly repeats.", "note": "This is one small glass. Its step scatters from glass to glass by 0.6 to 1.2 V, depending on the layer, so only the mean of many is a prediction. A state's shares are as the DFT code divides it among the atoms, and another division would give other shares.", "zero_of_the_shifts": "The blank only adds HfO₂ to HfO₂, which should shift nothing, yet its vacuum step lies 0.26 ± 0.05 V from that of the stack with no layer, for an unknown cause. So the zero of these shifts is unsure by about that much, and those from the blank were mostly more negative than the measured ones.", "threshold_shift_of_all_cells_V": {"mean": -0.263, "standard_error": 0.056, "cells": 127, "mean_from_the_stack_with_no_layer": 0.001}, "r2SCAN": {"vacuum_step_hafnia_less_silica_eV": -0.739, "slab_gap_eV": 2.767, "highest_filled_state_shares": {"O": 0.95, "Si": 0.0, "Hf": 0.04, "Pa": 0.0}, "lowest_empty_state_shares": {"O": 0.1, "Si": 0.0, "Hf": 0.0, "Pa": 0.89}, "threshold_shift_V": -1.189, "largest_force_left_eV_per_angstrom": 0.094, "dopants": {"Pa": {"effective_coordination_number": 5.58, "oxygen_bond_angstrom": 2.183, "share_of_its_oxygens_on_Si": 0.35, "share_of_its_oxygens_on_Hf": 0.57}}, "Si_O_Si_bridges": 40, "oxygens_on_one_Si": 16, "O_O_bonds": 0}, "structure_from_the_learned_potentials": {"cell_angstrom": [10.5, 10.5, 30.0], "elements": "O O O O Si O O Si Si Si O O Si O O O O Si Si O O O O O Si Si O Si O O O O O Si Si Si O Si Si Si Si O O O O O O Si O O O O O O O O O O Si Si Si O O Si O O Si O O O Si O O O O O Hf O O Hf O O O O Hf O O O O O O O Hf O Hf O Hf O O Hf O O Hf Hf Hf Hf O Hf Hf O O Hf O O Hf O O O O O O Hf Hf O Hf O O O O O Hf Hf Hf O O Hf O Hf O O Hf O O O Pa O O Pa O O Pa O O O O O O O O Pa O Pa O O O O O O Pa Pa Pa O", "tags": "1011010000011000100100010110010101111111100011011001010111101110100100012111122221221221111122111222111211122112121221212111211212122222122112221111111111111111111111111111", "positions_angstrom": [[3.32, 4.114, 13.83], [8.428, 9.501, 7.523], [1.113, 2.762, 9.767], [2.527, 6.805, 10.394], [6.46, 1.243, 6.046], [7.297, 7.39, 14.435], [7.334, 5.438, 5.763], [0.918, 10.482, 6.56], [5.293, 10.36, 8.291], [8.407, 6.592, 6.222], [3.147, 2.494, 6.129], [8.307, 4.099, 20.841], [7.408, 8.114, 11.385], [2.041, 4.934, 6.1], [6.105, 4.55, 8.013], [6.341, 0.931, 7.639], [5.147, 0.084, 9.848], [0.314, 2.493, 8.373], [7.405, 8.448, 8.218], [1.756, 9.976, 10.291], [0.814, 1.424, 7.283], [8.409, 8.034, 5.391], [5.873, 8.886, 7.83], [4.788, 5.369, 10.116], [0.693, 5.272, 6.967], [5.088, 10.027, 12.615], [10.488, 6.496, 13.713], [3.574, 0.929, 6.174], [9.287, 2.164, 8.766], [5.223, 2.768, 9.904], [3.861, 0.274, 7.65], [3.68, 9.51, 12.058], [2.281, 0.068, 5.662], [0.526, 9.448, 9.38], [9.081, 1.913, 13.043], [4.209, 2.576, 16.231], [8.417, 5.25, 15.12], [1.054, 6.59, 9.738], [8.956, 1.243, 10.078], [3.874, 5.606, 14.104], [2.176, 10.076, 11.87], [7.872, 6.982, 7.714], [10.147, 10.115, 5.612], [5.003, 0.852, 5.376], [0.131, 2.424, 18.925], [0.174, 7.931, 9.842], [0.218, 3.897, 7.632], [5.788, 1.396, 10.575], [0.619, 3.661, 12.367], [9.927, 5.966, 6.196], [1.153, 6.205, 8.195], [6.261, 9.05, 12.032], [7.592, 0.254, 5.386], [3.927, 6.244, 12.576], [3.555, 4.084, 8.14], [7.368, 1.244, 10.297], [2.722, 4.309, 11.074], [7.217, 6.497, 11.609], [1.154, 3.957, 10.887], [6.264, 4.364, 6.381], [3.536, 5.723, 11.089], [9.731, 10.352, 9.755], [0.326, 5.323, 10.474], [4.898, 4.13, 9.054], [8.542, 1.653, 16.222], [6.743, 2.852, 5.932], [3.355, 4.049, 6.514], [3.347, 1.835, 15.065], [0.94, 9.397, 7.764], [4.732, 4.597, 5.826], [8.635, 9.6, 5.913], [7.548, 8.479, 9.823], [4.427, 9.492, 22.808], [0.54, 4.37, 20.539], [8.042, 0.701, 13.338], [4.248, 1.198, 17.183], [9.419, 4.119, 19.032], [7.196, 0.746, 24.568], [1.898, 9.49, 22.602], [0.656, 2.492, 24.19], [7.195, 7.748, 24.58], [8.066, 2.058, 18.931], [7.195, 4.241, 24.574], [4.752, 4.246, 24.617], [1.883, 9.439, 20.294], [4.752, 7.74, 24.619], [4.431, 2.494, 22.803], [5.699, 0.859, 20.842], [8.245, 7.561, 16.902], [3.116, 4.342, 20.943], [5.376, 1.083, 12.11], [2.64, 9.372, 15.549], [5.9, 2.493, 24.197], [9.674, 9.492, 22.811], [4.258, 0.904, 19.343], [5.802, 2.828, 16.044], [6.85, 2.548, 20.532], [4.754, 0.745, 24.619], [7.147, 6.001, 22.619], [5.899, 9.492, 24.2], [0.588, 0.685, 20.765], [9.777, 9.155, 15.096], [1.838, 5.996, 20.474], [0.65, 5.993, 24.193], [1.538, 2.56, 20.508], [6.856, 1.575, 17.252], [1.252, 9.131, 12.813], [3.312, 7.742, 23.088], [5.895, 5.993, 24.2], [5.822, 5.426, 18.256], [8.429, 6.034, 19.088], [8.56, 7.744, 23.101], [5.799, 7.616, 20.094], [7.145, 9.494, 22.615], [1.813, 5.338, 16.831], [4.429, 5.994, 22.8], [10.008, 4.246, 24.621], [0.224, 5.353, 18.072], [1.949, 7.746, 24.566], [3.003, 2.559, 19.162], [9.676, 5.996, 22.807], [4.288, 4.247, 19.126], [6.954, 6.041, 20.447], [3.033, 0.669, 20.97], [3.315, 4.244, 23.085], [3.257, 9.706, 18.817], [5.273, 7.751, 16.664], [1.902, 2.495, 22.602], [8.341, 0.688, 20.982], [1.949, 4.24, 24.559], [9.249, 3.377, 15.554], [3.317, 0.743, 23.085], [8.563, 4.245, 23.1], [10.009, 0.744, 24.619], [9.678, 2.496, 22.807], [0.654, 9.49, 24.192], [5.274, 9.849, 14.204], [8.566, 0.744, 23.097], [1.949, 0.74, 24.556], [5.579, 2.572, 18.843], [9.678, 0.647, 19.368], [1.899, 5.999, 22.606], [10.006, 7.741, 24.624], [7.151, 2.498, 22.613], [6.84, 9.405, 20.344], [0.922, 7.265, 16.655], [0.531, 7.522, 20.045], [1.823, 2.634, 13.839], [2.732, 6.318, 15.066], [8.451, 9.522, 18.843], [6.738, 6.035, 16.442], [8.52, 3.37, 13.523], [8.384, 4.062, 17.27], [10.306, 1.755, 14.147], [5.902, 10.333, 18.516], [2.804, 5.66, 18.669], [9.524, 1.804, 11.484], [6.683, 10.3, 16.198], [3.509, 3.897, 16.899], [7.787, 9.456, 14.486], [5.294, 5.577, 14.872], [8.609, 6.048, 13.158], [0.757, 3.918, 15.681], [0.473, 9.66, 18.69], [8.207, 7.748, 21.01], [2.156, 1.117, 12.363], [8.673, 8.342, 12.401], [2.912, 7.735, 20.97], [9.754, 7.706, 18.342], [1.124, 8.141, 14.692], [4.501, 9.568, 16.482], [5.742, 4.349, 20.637]]}, "structure_after_r2SCAN": {"cell_angstrom": [10.5, 10.5, 30.0], "elements": "O O O O Si O O Si Si Si O O Si O O O O Si Si O O O O O Si Si O Si O O O O O Si Si Si O Si Si Si Si O O O O O O Si O O O O O O O O O O Si Si Si O O Si O O Si O O O Si O O O O O Hf O O Hf O O O O Hf O O O O O O O Hf O Hf O Hf O O Hf O O Hf Hf Hf Hf O Hf Hf O O Hf O O Hf O O O O O O Hf Hf O Hf O O O O O Hf Hf Hf O O Hf O Hf O O Hf O O O Pa O O Pa O O Pa O O O O O O O O Pa O Pa O O O O O O Pa Pa Pa O", "tags": "1011010000011000100100010110010101111111100011011001010111101110100100012111122221221221111122111222111211122112121221212111211212122222122112221111111111111111111111111111", "positions_angstrom": [[3.443, 3.967, 13.714], [8.428, 9.501, 7.523], [1.13, 2.751, 9.753], [2.524, 6.796, 10.418], [6.46, 1.243, 6.046], [7.395, 7.174, 14.267], [7.334, 5.438, 5.763], [0.918, 10.482, 6.56], [5.293, 10.36, 8.291], [8.407, 6.592, 6.222], [3.147, 2.494, 6.129], [8.318, 3.853, 20.654], [7.464, 8.04, 11.343], [2.041, 4.934, 6.1], [6.105, 4.55, 8.013], [6.341, 0.931, 7.639], [5.152, 0.09, 9.848], [0.314, 2.493, 8.373], [7.405, 8.448, 8.218], [1.817, 9.922, 10.25], [0.814, 1.424, 7.283], [8.409, 8.034, 5.391], [5.873, 8.886, 7.83], [4.796, 5.38, 10.099], [0.693, 5.272, 6.967], [5.18, 9.979, 12.615], [10.547, 6.409, 13.561], [3.574, 0.929, 6.174], [9.287, 2.164, 8.766], [5.24, 2.773, 9.921], [3.861, 0.274, 7.65], [3.784, 9.475, 12.009], [2.281, 0.068, 5.662], [0.554, 9.425, 9.372], [9.128, 1.738, 12.98], [4.279, 2.359, 16.079], [8.489, 5.077, 14.957], [1.058, 6.577, 9.741], [8.969, 1.199, 10.039], [3.986, 5.445, 14.052], [2.268, 10.021, 11.815], [7.872, 6.982, 7.714], [10.147, 10.115, 5.612], [5.003, 0.852, 5.376], [0.172, 2.192, 18.736], [0.182, 7.916, 9.842], [0.218, 3.897, 7.632], [5.811, 1.389, 10.576], [0.647, 3.624, 12.35], [9.927, 5.966, 6.196], [1.153, 6.205, 8.195], [6.363, 8.988, 12.057], [7.592, 0.254, 5.386], [3.98, 6.188, 12.568], [3.555, 4.084, 8.14], [7.386, 1.219, 10.282], [2.732, 4.299, 11.044], [7.257, 6.421, 11.49], [1.164, 3.941, 10.868], [6.264, 4.364, 6.381], [3.549, 5.708, 11.078], [9.755, 10.323, 9.714], [0.325, 5.302, 10.466], [4.898, 4.13, 9.054], [8.586, 1.498, 16.077], [6.743, 2.852, 5.932], [3.355, 4.049, 6.514], [3.368, 1.676, 14.922], [0.94, 9.397, 7.764], [4.732, 4.597, 5.826], [8.635, 9.6, 5.913], [7.572, 8.498, 9.813], [4.431, 9.218, 22.613], [0.54, 4.081, 20.432], [8.165, 0.471, 13.259], [4.361, 0.95, 16.985], [9.482, 3.902, 18.924], [7.2, 0.472, 24.373], [1.902, 9.217, 22.407], [0.66, 2.219, 23.995], [7.2, 7.474, 24.384], [8.116, 1.854, 18.744], [7.2, 3.967, 24.379], [4.757, 3.973, 24.421], [1.906, 9.158, 20.112], [4.757, 7.467, 24.424], [4.436, 2.221, 22.608], [5.715, 0.591, 20.662], [8.32, 7.321, 16.74], [3.114, 4.085, 20.743], [5.461, 1.042, 12.126], [2.788, 9.047, 15.454], [5.905, 2.219, 24.002], [9.679, 9.218, 22.616], [4.282, 0.666, 19.182], [5.872, 2.626, 15.885], [6.88, 2.286, 20.359], [4.758, 0.471, 24.424], [7.151, 5.727, 22.424], [5.904, 9.218, 24.005], [0.596, 0.425, 20.574], [9.876, 8.995, 15.001], [1.823, 5.735, 20.276], [0.655, 5.719, 23.998], [1.569, 2.295, 20.33], [6.904, 1.353, 17.096], [1.359, 9.073, 12.766], [3.317, 7.469, 22.893], [5.9, 5.72, 24.005], [5.902, 5.198, 18.198], [8.46, 5.804, 18.902], [8.564, 7.471, 22.906], [5.816, 7.391, 19.983], [7.15, 9.22, 22.42], [1.884, 5.162, 16.728], [4.434, 5.721, 22.605], [10.012, 3.973, 24.426], [0.358, 5.2, 18.098], [1.953, 7.472, 24.371], [3.04, 2.301, 18.984], [9.68, 5.722, 22.612], [4.328, 4.003, 18.987], [6.948, 5.779, 20.253], [3.04, 0.397, 20.769], [3.32, 3.97, 22.89], [3.309, 9.454, 18.598], [5.472, 7.493, 16.547], [1.907, 2.222, 22.407], [8.35, 0.428, 20.769], [1.954, 3.966, 24.364], [9.315, 3.21, 15.418], [3.322, 0.469, 22.89], [8.568, 3.971, 22.904], [10.013, 0.47, 24.424], [9.683, 2.223, 22.612], [0.659, 9.217, 23.997], [5.355, 9.741, 14.201], [8.57, 0.47, 22.902], [1.953, 0.467, 24.361], [5.616, 2.32, 18.672], [9.725, 0.411, 19.167], [1.904, 5.726, 22.411], [10.011, 7.467, 24.428], [7.156, 2.225, 22.418], [6.894, 9.16, 20.188], [0.903, 7.02, 16.503], [0.56, 7.335, 19.929], [1.887, 2.558, 13.756], [2.825, 6.119, 15.018], [8.497, 9.271, 18.687], [6.871, 5.767, 16.39], [8.508, 3.17, 13.436], [8.459, 3.934, 17.11], [10.385, 1.66, 14.052], [5.906, 10.053, 18.358], [2.914, 5.471, 18.512], [9.586, 1.726, 11.433], [6.836, 10.047, 16.122], [3.583, 3.665, 16.773], [7.872, 9.246, 14.428], [5.416, 5.39, 14.79], [8.655, 5.901, 13.024], [0.825, 3.763, 15.589], [0.515, 9.41, 18.496], [8.224, 7.492, 20.797], [2.213, 1.069, 12.283], [8.76, 8.182, 12.332], [2.928, 7.462, 20.77], [9.807, 7.476, 18.206], [1.208, 7.97, 14.575], [4.615, 9.295, 16.468], [5.757, 4.065, 20.509]]}, "run_times": ["melt and quench of 2 cells with the learned potential PET-MAD, 64 runs (172 atoms): 2,159 to 5,336 s each on 4 vCPUs (AMD EPYC, Intel Xeon).", "r²SCAN relaxation, 128 runs (172 atoms): 265 to 5,356 s each on 16 vCPUs (AMD EPYC, Intel Xeon).", "HSE06 single point, 4 runs (172 atoms): 489 to 1,378 s each on 16 vCPUs (AMD EPYC, Intel Xeon)."]}